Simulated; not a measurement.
{"formula": "KFePaO5", "space_group": "C2/c", "property": "refractive index and optical absorption", "method": {"name": "r²SCAN+U by independent particles, moved to HSE06's gap, without excitons, local fields, phonons or spin–orbit coupling", "program": "dft", "known_error": "We have no test on magnets, and in our tests on 54 other crystals with direct gaps over 1.2 eV, it missed the refractive index measured below the gap by 3% on average."}, "notes": ["Spin–orbit coupling, which is left out, may change the gap and this spectrum.", "HSE06 can hold up moments and open a false gap in a compound that is really a metal, as many with one d electron or a mixed valence are.", "The onsets share the error of HSE06's gap. In our tests on 44 magnetic insulators of 3d metals, HSE06 missed the measured gap, mostly an edge of absorption, by 0.7 eV on average, and was usually too wide.", "The remaining notes are on the crystal's structure and ground state.", "Few compounds of Pa have been made, so a missing competing phase is likelier than usual.", "The ground state's band edges weren't searched for again with spin–orbit coupling, so its gap with that may be too wide. The ground state's two gaps alone don't show whether spin–orbit coupling has inverted the bands.", "In our tests on oxides, the gap in r²SCAN with a U missed measured ones by 0.5 eV on average, and was about as often too wide as too narrow.", "With spin–orbit coupling a gap in r²SCAN+U is usually too narrow, unless the bands are inverted, so it needn't be nearer the real one than the gap without.", "r²SCAN+U can choose the wrong magnetic order, or give one to a crystal that really has none."], "caution": "Some of these results are doubtful; see the notes after them.", "structure": {"cell": {"a": 7.854, "b": 9.955, "c": 7.913, "beta": 120.26}, "sites": [["K", "4e", 0, 0.3361, 0.25], ["Fe", "4e", 0, 0.6886, 0.25], ["Pa", "4a", 0, 0, 0], ["O", "4e", 0, 0.077, 0.25], ["O", "8f", 0.0953, 0.1989, 0.6383], ["O", "8f", 0.1976, 0.4296, 0.8737]], "relaxed_in": "r²SCAN+U (U = 2.5 eV on Fe)", "starting_structure": "a calculated one from the Alexandria database"}, "values": {"refractive_index_at_long_wavelengths": 2.2, "electronic_permittivity": 4.85, "refractive_index_at_589_nm": 2.43, "refractive_index_at_589_nm_by_polarisation": {"along b": 2.46, "at 7° from c": 2.06, "nearly perpendicular to the bc plane": 2.85}, "birefringence_at_long_wavelengths": 0.312, "birefringence_at_589_nm": 0.793, "abbe_number": null, "onset_of_direct_absorption_at_1_per_μm_eV": 1.76, "onset_above_band_gap_eV": 0.1, "onset_of_direct_absorption_at_10_per_μm_eV": 1.94, "direct_absorption_at_589_nm_per_μm": 16, "efficiency_of_an_ideal_solar_cell_0.5_μm_thick_by_direct_absorption_percent": 25.9}, "ground_state": {"method": "r²SCAN+U", "program": "dft", "energy_above_hull_meV_per_atom": 148, "magnetic_order": "antiferromagnetic"}, "notes_on_the_results": {"notes": ["Every transition is moved up by 1.17 eV, which makes the least direct gap 1.73 eV, as in HSE06. The band gap in HSE06 is 1.66 eV, and without phonons nothing is absorbed between the two.", "The transition across r²SCAN+U's least direct gap is weak: its Kane energy 2|p|²/m is 0.07 eV, as a mean over polarisations. No transition at that point up to 3.0 eV higher has a mean Kane energy of 1 eV.", "Some polarisation reaches 1 per μm at 1.73 eV, and at 2.02 eV all of them do, a spread of 0.30 eV. The first polarisation lies at 9° from a and the last perpendicular to the ab plane, 80° apart.", "Up to 9 eV, the mean ε₂, smoothed by 0.1 eV, has 6 peaks, of which the lowest in energy and the most prominent are 4.0 at 2.3 eV, 2.4 at 3.1 eV, 3.4 at 6.4 eV and 3.4 at 7.2 eV.", "Light of 589 nm lies above the direct gap, so the index there is the real part of a complex one, which we haven't tested and which can change fast with the wavelength. The mean index doesn't rise from 656 nm to 486, where it is 2.88 and 1.85, so it has no Abbe number.", "Sunlight (AM1.5G) offers 23.7 mA/cm² above the band gap of 1.66 eV, of which a film 500 nm thick on a mirror, with no reflection at its front, absorbs 20.7 by direct transitions. With only the radiative loss of a perfect absorber with that gap, a film's efficiency would be 25.9%. That is as uncertain as the absorption near the edge.", "The shift exceeds the gap that it corrects, so the strength of the absorption near the edge is uncertain. Where that absorption is strong, the index is uncertain too, even at long wavelengths. In a magnet one shift for all transitions is crude, and those within an ion's own shell, which colour many such crystals, are missing. With Pa, spin–orbit coupling could lower the edge by anything from almost nothing to about 1.2 eV, and no value from this spectrum is corrected for that. If p, d or f levels of Pa form a band edge, spin–orbit coupling mixes them, which can brighten a weak or forbidden transition, though not one that parity forbids, and can shrink the spread between polarisations. r²SCAN+U misplaces the f levels of Pa, so the transitions from or to them are unreliable."]}, "run_times": {"this_property": ["HSE06 single point with band energies (32 atoms, 20 k-points, bands at 6 k-points, spin-polarised): 12 min on 32 vCPUs (Intel Xeon).", "r²SCAN+U single point with independent-particle optics, 2 runs (32 atoms, 72 k-points, spin-polarised): 3.1 min (1 k-point for the optics, 111 empty bands) and 28 min (176 empty bands, k·p interpolation between the k-points) on 16 vCPUs.", "Together these used 15 vCPU-hours."]}}